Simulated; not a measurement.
{"formula": "SnS", "space_group": "Fm-3m", "property": "orbital make-up of the electronic states", "method": {"name": "r²SCAN, with Löwdin's projections of the states", "program": "our DFT code", "known_error": "In our tests on 61 crystals, our DFT code and VASP agreed within 0.05 eV on a centre and 1 point on a share nine times in ten, but another choice of orbitals often changes a share by 10 to 60% of itself, and typically moves a centre by 0.1 eV, or by 0.3 for an early metal's d and 0.7 for a metal's p."}, "notes": ["Our DFT code projects the states on free atoms' orbitals, made orthogonal by Löwdin's method, and our own script averages over energy, so counts and shares are approximate.", "A shell's centre is the mean energy of the middle 80% of its filled states, over all its element's atoms, and its marks are the means around their 10% and 90% points. Its count includes its share of the bonds, so a formally empty shell has one too.", "Energies are from the Fermi level, and states are counted down to −17 eV. A shell may have gaps between its marks, so its centre is a mean and needn't be a level. Weight in a distant band can pull a mark far out, and the centre too.", "Densities of states are of both spins, and are converged to about 5%, except beside narrow peaks and in dips. Those at the Fermi level are averaged over about 0.1 eV, so beside a steep edge they take in its tail.", "The rest of the states lies in shells that aren't named, such as most elements' outer s, or in no orbital, as between the atoms.", "These states are calculated without spin–orbit coupling, which would split Sn 5p.", "The remaining notes are on the crystal's structure and ground state.", "The ground state's two gaps alone don't show whether spin–orbit coupling has inverted the bands."], "caution": "The crystal's structure or ground state is in some doubt; see the notes after the results.", "values": {"filled_shells": {"Sn 5s": {"electrons_per_atom": 1.9, "centre_eV": -6.33, "lower_mark_eV": -9.5, "upper_mark_eV": -1.4}, "Sn 5p": {"electrons_per_atom": 1.6, "centre_eV": null, "lower_mark_eV": null, "upper_mark_eV": -1.7}, "S 3p": {"electrons_per_atom": 4.6, "centre_eV": -3.98, "lower_mark_eV": -7.3, "upper_mark_eV": -1.6}}, "states_at_the_fermi_level_per_eV_per_atom": 0.013, "mean_states_per_eV_per_atom_in_ranges_from_the_fermi_level": {"−1.5 to 0 eV": 0.26, "−0.3 to 0 eV": 0.024, "0 to 0.3 eV": 0.032, "0 to 1.5 eV": 0.32}, "shares_at_the_fermi_level_percent": {"Sn 5p": 49, "S 3p": 21, "Sn 5s": 14, "the rest": 15}, "states_at_the_fermi_level_per_eV_per_atom_of_its_element": {"Sn 5s": 0.004, "Sn 5p": 0.012, "S 3p": 0.005}}, "structure": {"cell": {"a": 5.811}, "sites": [["Sn", "4a", 0, 0, 0], ["S", "4b", 0.5, 0.5, 0.5]], "relaxed_in": "r²SCAN", "starting_structure": "a calculated one from the Materials Project"}, "ground_state": {"method": "r²SCAN", "program": "our DFT code", "energy_above_hull_meV_per_atom": 96, "magnetic_order": "none"}, "notes_on_the_results": {"notes": ["Part of Sn 5p lies far down, among the s bands, which pull its lower mark down to −13.9 eV, and can pull its centre too, which comes out at −5.35 eV, so neither is given as a value.", "Within 1.5 eV of the Fermi level the density of states, per eV and atom and averaged over about 0.1 eV, is highest (0.73) at the upper end of that range. Within 1.5 eV of the Fermi level it is lowest (0.007) at −0.05 eV.", "The remaining notes are on the crystal's structure and ground state.", "The crystal lies 96 meV per atom above another structure of this formula, a measured one (COD 8104281) in space group Pnma.", "The ground state's bands, in r²SCAN, touch or overlap only slightly, and that functional can close a real gap."]}, "run_times": {"this_property": ["Our DFT code, r²SCAN single point with density of states (2 atoms, 9×9×9 k-mesh, 20×20×20 k-mesh for the density of states): 2 s on 4 vCPUs (AMD EPYC)."]}}